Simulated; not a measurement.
{"formula": "TlCu6S4", "space_group": "I4/mmm", "property": "surface energy and work function", "of": {"face": "(1 0 2)", "termination": "half a plane of Cu, with S at 0.36 Å beneath it as cut"}, "method": {"name": "r²SCAN on a slab", "program": "dft", "known_error": "In our r²SCAN tests, work functions were 0.2 eV too low on average and up to 0.7 (37 faces of 16 crystals), and five elements' mean surface energies within 21% of measurement; compounds' are untested."}, "notes": ["The surface stress is rough: in our test on one face of a metal, it went from 0.8 to 1.9 N/m with the mesh and the thickness.", "The cut leaves half of one plane on each side, and a face that ends in a whole plane can have very different values.", "The cut breaks 16.2 Cu–Cu (2.75 to 2.90 Å), 16.2 Cu–S (2.27 to 2.49 Å) and 8.1 Tl–S (3.39 Å) bonds per nm², for the two new faces together.", "The slab is bare and stoichiometric. A learned potential (PET-OMat) chose its cut and starting positions, from which r²SCAN relaxed it, with its middle held. A reconstruction may have been missed, and no other thickness was tried.", "The values leave out spin–orbit coupling."], "caution": "Some of these results are doubtful; see the notes after them.", "structure": {"cell": {"a": 3.893, "c": 24.2}, "sites": [["Tl", "2a", 0, 0, 0], ["Cu", "4d", 0, 0.5, 0.25], ["Cu", "8g", 0, 0.5, 0.13], ["S", "4e", 0, 0, 0.1944], ["S", "4e", 0, 0, 0.4183]], "relaxed_in": "r²SCAN", "starting_structure": "a calculated one from the Materials Project", "slab": {"atoms": 66, "thickness_A": 11.1, "surface_cell": {"a": 3.89, "b": 25.42, "gamma": 90.0}}}, "values": {"surface_energy_J_per_m2": 0.36, "work_function_eV": 4.85, "tensile_surface_stress_averaged_over_directions_N_per_m": 0.2, "outer_atoms_move_out_from_slab_middle_A": {"Cu": {"least": -0.97, "greatest": -0.29}}}, "ground_state": {"method": "r²SCAN", "program": "dft", "energy_above_hull_meV_per_atom": 23, "magnetic_order": "none"}, "notes_on_the_results": {"notes": ["Relaxing forms new Cu–S bonds of 2.19 Å in place of severed ones.", "It moves Cu atoms by up to 2.1 Å, so the values are of a face that has rearranged, and may no longer end as it was cut.", "The atoms of so soft a crystal can stay where the learned potential left them, with forces under the limit, so the outer atoms' moves are unsure.", "Another cut of this face gives 0.36 J/m², as the mean of its two sides.", "The remaining notes are on the crystal's structure and ground state.", "The ground state's Fermi level lies about 0.4 eV below a gap of about 1.0 eV, with 1 hole between them for every 11 atoms."]}, "run_times": {"this_property": ["The learned potential PET-OMat, first guess at the structure, which DFT may not use (11 atoms): 12 s on 4 vCPUs (Intel Xeon).", "The learned potential PET-OMat, screening and relaxations of candidate slabs, 4 runs (at most 112 atoms): from 99 s (1 face) to 14 min (14 faces) on 16 vCPUs, summing to 20 min.", "r²SCAN relaxation in a fixed cell, 5 runs (cell with vacuum): from 1.7 min (44 atoms, 30 k-points, 7 steps) to 3.7 min (66 atoms, 20 k-points, 7 steps) on 16 vCPUs, summing to 13 min.", "r²SCAN single point, 9 runs: from 29 s (11 atoms, 1,064 k-points) to 2.3 min (66 atoms, 42 k-points, cell with vacuum) on 16 vCPUs, summing to 11 min.", "Together these used 12 vCPU-hours.", "These runs were for 5 cuts of its faces together."]}}